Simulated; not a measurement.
{"formula": "Y5Co19", "space_group": "R-3m", "property": "magnetic ground state among collinear orders", "method": {"name": "r²SCAN", "program": "dft", "known_error": "On metals of V to Ni other than oxides and halides in our tests, it told rightly whether a magnet has a net moment or is an antiferromagnet in 82 of 96, made strong magnets' net moments 14% too large on average, and gave moments to 13 of 22 that have no magnetic order. Its competing phases and elements may have used any of our builds. Put on one zero, their energies agreed within 0.13 meV per atom in nine of ten, but about one magnetic run in fifty ended in another state."}, "notes": ["The moments are spins alone, and a site's is that within a sphere whose radius is about 0.4 of its atom's shortest bond.", "A label such as Y1 counts that element's sites, in the structure's order.", "Moments that are too large can reverse the polarisation's sign, as they do in iron.", "r²SCAN puts the magnetic metals Cr, Fe and Co too low in energy beside many of their compounds, so one that has been made can seem unstable, most of all where that element is among its competing phases.", "In our tests r²SCAN made most magnetic metals' net moments too large, a few by over half. A weak moment can be several times too large, and even a large one may not be real."], "caution": "Some of these results are doubtful; see the notes after them.", "structure": {"cell": {"a": 5, "c": 47.333}, "sites": [["Y", "3a", 0, 0, 0], ["Y", "6c", 0, 0, 0.0799], ["Y", "6c", 0, 0, 0.1537], ["Co", "3b", 0, 0, 0.5], ["Co", "6c", 0, 0, 0.25], ["Co", "6c", 0, 0, 0.3328], ["Co", "6c", 0, 0, 0.4137], ["Co", "18h", 0.1619, 0.8381, 0.4559], ["Co", "18h", 0.1663, 0.8337, 0.2927]], "relaxed_in": "r²SCAN", "starting_structure": "a guess, made by putting other elements into another crystal's structure, and relaxing or resizing it with learned potentials"}, "values": {"magnetic_order": "ferromagnetic", "kind_of_order_is_decided_in_this_method": true, "net_moment_μB_per_formula_unit": 28.63, "magnetisation_T": 0.98, "site_moments_μB": {"Y1": -0.26, "Y2": -0.26, "Y3": -0.3, "Co1": 1.61, "Co2": 1.87, "Co3": 1.88, "Co4": 1.87, "Co5": 1.71, "Co6": 1.87}, "list_of_orders": [{"order": "parallel spins", "energy_meV_per_magnetic_atom": 0}, {"order": "spins opposed in none of the Co4–Co6 pairs at 2.37 Å, none of the Co2–Co5 pairs at 2.38 Å, none of the Co3–Co6 pairs at 2.38 Å, all at 2.43 Å, none of the Co4–Co5 pairs at 2.44 Å and none of the Co1–Co5 pairs at 2.51 Å", "energy_meV_per_magnetic_atom": 55}, {"order": "spins opposed in none of the Co4–Co6 pairs at 2.37 Å, none of the Co2–Co5 pairs at 2.38 Å, all of the Co3–Co6 pairs at 2.38 Å, none at 2.43 Å, none of the Co4–Co5 pairs at 2.44 Å and none of the Co1–Co5 pairs at 2.51 Å", "energy_meV_per_magnetic_atom": 60}, {"order": "spins opposed in all of the Co4–Co6 pairs at 2.37 Å, none of the Co2–Co5 pairs at 2.38 Å, none of the Co3–Co6 pairs at 2.38 Å, none at 2.43 Å, none of the Co4–Co5 pairs at 2.44 Å and none of the Co1–Co5 pairs at 2.51 Å", "energy_meV_per_magnetic_atom": 107}]}, "ground_state": {"method": "r²SCAN", "program": "dft", "energy_above_hull_meV_per_atom": 33}, "notes_on_the_results": {"notes": ["By their coarse meshes of k-points, the list's energies can be several meV off.", "The polarisation is averaged over about 0.1 eV, and is negative since it favours the minority spin.", "The opposed moments on Y are too small to count in the order's name, and over 0.5 μB they would make it ferrimagnetic.", "This is the lowest state found from 53 collinear starts. The list's distances and energies, per Co, are from rougher runs with fewer k-points, on the structure relaxed from parallel spins. With the two compared states relaxed and with the full k-points, the best other state (spins opposed in none of the Co4–Co6 pairs at 2.37 Å, none of Co2–Co5 at 2.38 Å, all of Co3–Co6 at 2.38 Å, none at 2.43 Å, none of Co4–Co5 at 2.44 Å and none of Co1–Co5 at 2.51 Å) lies 43 meV per Co higher. The list leaves out further states, from +78 up.", "The best other state, which lay at +60 meV per Co in the rougher runs, has relaxed into a structure that differs from the ground state's by shifts of up to 0.17 Å. A start with parallel spins that is relaxed from there reaches no clearly lower form."]}}